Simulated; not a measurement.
{"formula": "SiP2", "space_group": "Pbam", "property": "point defect", "of": {"defect": "Si vacancy", "site": ["Si", "4h", 0.1895, 0.7661, 0.5]}, "method": {"name": "HSE06 supercell at one k-point, with the atoms held where r²SCAN+rVV10 left them after a search in PBEsol, and corrected for its size", "program": "VASP 6.6.1, with our DFT code for the band gap and the permittivities, and pydefect 0.10.1 for the correction", "known_error": "This sort of defect wasn't checked systematically, but donors' levels deeper than 0.1 eV were 0.3 eV from measured ones on average, and anion vacancies' 0.5 eV."}, "notes": ["Charges from +2 to −2 were calculated, in a supercell of 72 atoms whose images lie 9.9 Å apart. There, at one mean-value k-point, away from Γ, VASP relaxed 16 defect structures with PBEsol, and then, with r²SCAN+rVV10, the best at each charge that the defect held. A relaxation stops, often at its first step in the second functional, once it is predicted to gain under 4 meV more in the first or 8 meV in the second, and that gain is counted. One that runs out of steps may have up to 50 meV left. The size correction (after Kumagai and Oba) uses a static permittivity of 7.4 to 10.9 by axis. Of two sites it is on the one that is lowest at a charge of 0, by 0.07 eV in PBEsol. Its other charges were started only there, and on another site its levels may differ.", "The remaining notes are on the crystal's structure and ground state.", "The gap in r²SCAN+rVV10 is typically 20 to 30% too narrow, by our tests."], "caution": "Some of these results are doubtful; see the notes after them.", "values": {"host_band_gap_eV": 1.88, "stable_charges": null, "transition_levels": [{"charges": "+1/-1", "above_valence_band_eV": null, "below_conduction_band_eV": null}, {"charges": "-1/-2", "above_valence_band_eV": 1.83, "below_conduction_band_eV": 0.05}]}, "structure": {"cell": {"a": 9.917, "b": 14.535, "c": 3.439}, "sites": [["Si", "4g", 0.093, 0.1505, 0], ["Si", "4h", 0.1895, 0.7661, 0.5], ["P", "4g", 0.1709, 0.2959, 0], ["P", "4g", 0.2277, 0.5529, 0], ["P", "4h", 0.0422, 0.8849, 0.5], ["P", "4h", 0.1109, 0.6145, 0.5]], "relaxed_in": "r²SCAN+rVV10", "starting_structure": "a calculated one from the Materials Project"}, "ground_state": {"method": "r²SCAN+rVV10", "program": "our DFT code", "energy_above_hull_meV_per_atom": 23, "magnetic_order": "none"}, "notes_on_the_results": {"notes": ["VASP then ran HSE06 on four of the defect's structures and on the perfect cell, with the atoms held. Those are the states that were stable in r²SCAN or might become so, and the hybrid hasn't tested any other charge. The valence-band top is the perfect cell's highest level, moved by r²SCAN's step from its k-point to the true top, and the gap of 1.9 eV is HSE06's by our DFT code.", "The study in r²SCAN has these doubts. The charge 0 may be stable, since it gives way only to a state with a further hole in a wide orbital, which so small a cell favours. So its energy and levels aren't settled. That charge may be the lowest in mid-gap, so the energy there isn't settled. Two or more of the vacancy's holes can bond the anions around it in many ways, and the search began from few of those. In our tests on cations' vacancies a wider one lowered some states by over 1 eV, and changed the stable charges of 25 of 38, mostly by adding a positive one low in the gap. So at the charges that hold that many holes the energy may be too high, and a stable charge or a level may be missing or wrong. The hybrid ran only on its structures, so a level beside a charge of 0 isn't settled here either.", "A carrier is widely spread in the hybrid. In so small a cell its exchange with itself and the size correction then make its level too deep, so that isn't settled.", "As the Fermi level rises through the gap, the defect's charge seems to go from +1 to −1, then −2. (+1/−1) isn't settled, and came out 0.77 eV above the valence-band top and 1.11 eV below the conduction-band bottom. It takes more than one electron at once (negative U), and there the charge 0 lies 0.36 eV higher. (−1/−2) lies 1.83 eV above the valence-band top and 0.05 eV below the conduction-band bottom.", "Counting from the valence-band top, the study from r²SCAN+rVV10's energies, in the same gap, has (+1/−1) at 0.66 eV; (−1/−2) at 1.82 eV. Not all of that study's levels are settled.", "At a charge of −1, with one unpaired electron and 79% of the atoms' spin on two P, one P atom nearby moves 2.1 Å, into the empty site, and then has 3 P at 2.26 Å. At a charge of +1, with one unpaired electron and 37% of the atoms' spin on four P, one P atom nearby moves 2.3 Å, into the empty site, and then has 3 P at 2.19 to 2.33 Å. At a charge of −2, one P atom nearby moves 2.1 Å, into the empty site, and then has 3 P at 2.26 to 2.30 Å.", "At a charge of +1 a carrier has a wide orbital, which in so small a cell gains up to 0.09 eV too much by exchange with itself, so it may be bound that much less.", "That near the conduction-band bottom, and at so high a charge, (−1/−2) may not lie in the gap at all, given the error of the correction for the cell's size.", "At a charge of −1, +1 and −2 it has in effect become P on Si's site beside a vacancy of P. No barrier to that change was calculated, so a plain vacancy may persist, with other levels. Only the nearest neighbours are listed, so longer bonds may be left out.", "The remaining notes are on the crystal's structure and ground state.", "The crystal lies 23 meV per atom above another structure of this formula, a measured one (COD 8104412) in space group Pa-3, whose strongest bonds, judged by their lengths, form a three-dimensional network."]}, "run_times": {"this_property": ["Our DFT code, r²SCAN single point (24 atoms, 20 k-points): 10 s on 4 vCPUs (AMD EPYC).", "Our DFT code, r²SCAN single point (24 atoms, 84 k-points): 7 s on 16 vCPUs (AMD EPYC).", "Our DFT code, r²SCAN single point with band energies, 2 runs (24 atoms, 20 k-points): 8 s (bands at 24 k-points) and 10 s (bands at 43 k-points) on 16 vCPUs (AMD EPYC).", "Our DFT code, r²SCAN single point with band energies, 2 runs (24 atoms): 11 s (20 k-points, bands at 7 k-points) and 17 s (42 k-points, bands at 4 k-points) on 4 vCPUs.", "Our DFT code, HSE06 single point with band energies (24 atoms, 32 k-points, bands at 4 k-points): 3.3 min on 32 vCPUs (Intel Xeon).", "Our DFT code, r²SCAN DFPT Γ-point phonons, permittivity and Born charges with their ground state (24 atoms, 60 k-points, further k-points of its own for the field's response): 89 s on 16 vCPUs (AMD EPYC).", "pydefect, finite-size charge corrections, 19 runs: 2 to 3 s each on 4 vCPUs, summing to 41 s.", "Its runs, timed or not, include those on the perfect crystal, and the semilocal search for the defect's structures."]}}